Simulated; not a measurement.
{"formula": "EuTa2O6", "space_group": "Pnma", "property": "altermagnetism and spin splitting", "method": {"name": "r²SCAN", "program": "dft", "known_error": "Its classing of a given order agreed with a second analysis for all 137 antiferromagnets in our tests, so it is as sure as the calculated order and structure."}, "notes": ["In the calculated order, spins are opposed in all of the Eu–Eu pairs at 3.96 Å and in none at 5.52 Å. The real crystal's pattern can be another.", "The values leave out spin–orbit coupling.", "The remaining notes are on the crystal's structure and ground state.", "r²SCAN can make the volume of a compound of divalent Eu 5% too small.", "r²SCAN puts europium's filled 4f states too high, so the real gap may be much wider than r²SCAN's.", "The ground state's band edges weren't searched for again with spin–orbit coupling, so its gap with that may be too wide. The ground state's two gaps alone don't show whether spin–orbit coupling has inverted the bands.", "r²SCAN can choose the wrong magnetic order, or give one to a crystal that really has none."], "structure": {"cell": {"a": 11.095, "b": 7.63, "c": 5.518}, "sites": [["Eu", "4c", 0.0425, 0.25, 0.0431], ["Ta", "8d", 0.1417, 0.5038, 0.54], ["O", "4c", 0.1458, 0.25, 0.4612], ["O", "4c", 0.3732, 0.25, 0.1428], ["O", "8d", 0.0238, 0.5373, 0.2774], ["O", "8d", 0.2122, 0.0518, 0.8665]], "relaxed_in": "r²SCAN", "starting_structure": "a measured one from the Crystallography Open Database"}, "values": {"is_altermagnet": false, "largest_spin_moment_within_a_sphere_μB": 6.62, "best_other_order_less_best_altermagnet_meV_per_magnetic_atom": -5.5}, "ground_state": {"method": "r²SCAN", "program": "dft", "energy_above_hull_meV_per_atom": 0, "magnetic_order": "antiferromagnetic"}, "notes_on_the_results": {"notes": ["It isn't an altermagnet, since an inversion takes one spin's atoms to the other's, which makes the two spins' bands the same at every k-point. Of the orders that were searched, the best altermagnet lies 5.5 meV per Eu higher. That compares the best order of each sort on the structure and k-points of the search's rougher runs, and so leaves out what each gains by relaxing."]}}